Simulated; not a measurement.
{"formula": "Ca2NiSn6", "space_group": "Amm2", "property": "relaxed structure and formation energy", "method": {"name": "r²SCAN", "program": "dft", "known_error": "On alloys and other crystals with few anions or none in our tests, it missed measured formation enthalpies by 0.05 eV per atom and volumes by 1.5% on average. Its competing phases and elements may have used any of our builds. Put on one zero, their energies agreed within 0.13 meV per atom in nine of ten, but about one magnetic run in fifty ended in another state."}, "notes": ["A learned potential took the relaxation's first steps, and DFT finished it. No distortion of lower symmetry was looked for, except any that an order of spins or orbitals brings, so the crystal may be unstable against one.", "The values with spin–orbit coupling rest on a further run, with no atom moved. All the others leave it out.", "The hull is built from a list of measured and predicted phases of these elements, in the same method. Most of those were relaxed by a learned potential and then loosely by DFT, which in a few left the potential's cell as it was.", "In our tests the cohesive energies of 22 transition metals missed by 0.4 eV per atom on average, and a compound carries its elements' errors in proportion.", "The states at the Fermi level are averaged over about 0.1 eV.", "A label such as Ca1 counts that element's sites, in the structure's order.", "The formation energy is relative to fcc Ca, ferromagnetic fcc Ni and grey Sn.", "Our list of phases has no other structure of this formula, so none was compared.", "r²SCAN puts grey tin, the reference for Sn, about 0.1 eV per atom too far below white tin, the metal (against the real difference in Mehl et al., arXiv:2010.07168). So a metal's formation energy can be about 0.1 eV too high for each Sn atom, as our fit to measured intermetallics also finds, with a wide scatter. That changes its energy above the hull only where elemental Sn is a competing phase."], "structure": {"cell": {"a": 4.456, "b": 4.415, "c": 23.9}, "sites": [["Ca", "2a", 0, 0, 0], ["Ca", "2a", 0, 0, 0.3387], ["Ni", "2b", 0.5, 0, 0.5576], ["Sn", "2a", 0, 0, 0.6097], ["Sn", "2a", 0, 0, 0.7307], ["Sn", "2b", 0.5, 0, 0.1102], ["Sn", "2b", 0.5, 0, 0.2319], ["Sn", "2b", 0.5, 0, 0.454], ["Sn", "2b", 0.5, 0, 0.8785]], "relaxed_in": "r²SCAN", "before_relaxation": {"source": "a calculated one from the Alexandria database", "space_group": "Amm2", "cell": {"a": 4.508, "b": 4.475, "c": 23.733}, "sites": [["Ca", "2a", 0, 0, 0], ["Ca", "2a", 0, 0, 0.3423], ["Ni", "2b", 0.5, 0, 0.5588], ["Sn", "2a", 0, 0, 0.6113], ["Sn", "2a", 0, 0, 0.7349], ["Sn", "2b", 0.5, 0, 0.1123], ["Sn", "2b", 0.5, 0, 0.2365], ["Sn", "2b", 0.5, 0, 0.4534], ["Sn", "2b", 0.5, 0, 0.8752]]}}, "values": {"formation_energy_eV_per_atom": -0.372, "energy_above_hull_meV_per_atom": 42, "cohesive_energy_eV_per_atom": 3.53, "band_gap_eV": 0.0, "states_at_fermi_level_per_eV_per_atom": 0.41, "unenhanced_sommerfeld_coefficient_mJ_per_K2_per_mol_of_atoms": 0.97, "density_g_per_cm3": 6.01, "volume_Å3_per_atom": 26.12, "magnetic_order": "none", "formation_energy_with_spin_orbit_eV_per_atom": -0.372, "band_gap_with_spin_orbit_eV": 0.0, "states_at_fermi_level_with_spin_orbit_per_eV_per_atom": 0.41, "dimensions_of_bonding": 3, "is_polar": true, "nearest_neighbours_Å": {"Ni–Sn": 2.48, "Sn–Sn": 2.85, "Ca–Sn": 3.28}, "neighbours": {"Ca1": "10 Sn at 3.32 to 3.66 Å and 4 Ni at 3.43 Å", "Ca2": "10 Sn at 3.28 to 3.54 Å", "Ni": "5 Sn (1 at 2.48, 2 at 2.54 and 2 at 2.55 Å) and 4 Ca at 3.43 Å", "Sn1 and Sn3": "2 Ni at 2.54 to 2.55 Å (121 to 122° apart), 5 Sn at 2.89 to 3.14 Å and 2 Ca at 3.43 to 3.45 Å", "Sn2 and Sn4": "5 Sn at 2.89 to 3.14 Å and 2 Ca at 3.39 to 3.40 Å", "Sn5": "1 Ni at 2.48 Å, 2 Sn at 2.85 Å and 6 Ca (4 at 3.32 and 2 at 3.54 Å)", "Sn6": "2 Sn at 2.85 Å (101° apart) and 6 Ca (4 at 3.28 and 2 at 3.66 Å)"}, "lowest_mixture_of_other_formulas": [{"formula": "CaNiSn3", "space_group": "Cmmm", "share_of_atoms": 0.556, "formation_energy_eV_per_atom": -0.416, "structure_is_from": "Alexandria"}, {"formula": "CaSn2", "space_group": "R-3m", "share_of_atoms": 0.333, "formation_energy_eV_per_atom": -0.548, "structure_is_by_analogy": true}, {"formula": "Sn", "share_of_atoms": 0.111}], "energy_above_that_mixture_meV_per_atom": 42}, "notes_on_the_results": {"notes": ["The relaxed crystal is itself among the listed phases, one from Alexandria.", "No lower state came from starting with parallel or opposed spins."]}, "run_times": {"relaxation_and_ground_state": ["The learned potential PET-OMat, first guess at the structure, which DFT may not use (9 atoms): 7 s on 4 vCPUs (AMD EPYC).", "r²SCAN single point, 6 runs (9 atoms): from 18 s (40 k-points, spin-polarised) to 36 s (495 k-points) on 4 vCPUs (AMD EPYC), summing to 2.6 min.", "r²SCAN single point, 4 runs (18 atoms, spin-polarised, light settings): from 17 s (80 k-points) to 27 s (120 k-points) on 16 vCPUs (AMD EPYC), summing to 80 s.", "r²SCAN relaxation, 2 runs (9 atoms): 17 s (160 k-points, 6 steps) and 28 s (495 k-points, 5 steps) on 16 vCPUs (AMD EPYC).", "r²SCAN single point with band energies (9 atoms, 243 k-points, bands at 177 k-points): 17 s on 16 vCPUs (AMD EPYC).", "r²SCAN single point with density of states (9 atoms, 100 k-points, 800-point k-mesh for the density of states): 16 s on 16 vCPUs (AMD EPYC).", "r²SCAN+SOC single point with density of states (9 atoms, 100 k-points, 800-point k-mesh for the density of states): 51 s on 16 vCPUs (AMD EPYC).", "Together these used 67 vCPU-minutes."]}}